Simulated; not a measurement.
{"formula": "TiCuZn2", "space_group": "P4/mmm", "property": "relaxed structure and formation energy", "method": {"name": "r²SCAN", "program": "dft", "known_error": "On alloys and other crystals with few anions or none in our tests, it missed measured formation enthalpies by 0.05 eV per atom and volumes by 1.5% on average. Its competing phases and elements may have used any of our builds. Put on one zero, their energies agreed within 0.13 meV per atom in nine of ten, but about one magnetic run in fifty ended in another state."}, "notes": ["A learned potential took the relaxation's first steps, and DFT finished it. No distortion of lower symmetry was looked for, except any that an order of spins or orbitals brings, so the crystal may be unstable against one.", "The hull is built from a list of measured and predicted phases of these elements, in the same method. Most of those were relaxed by a learned potential and then loosely by DFT, which in a few left the potential's cell as it was.", "In our tests the cohesive energies of 22 transition metals missed by 0.4 eV per atom on average, and a compound carries its elements' errors in proportion.", "The states at the Fermi level are averaged over about 0.1 eV.", "The formation energy is relative to ω-Ti (lower in r²SCAN than its usual form), fcc Cu and hcp Zn.", "Our list of phases has no other structure of this formula, so none was compared.", "r²SCAN can give a metal moments that are too large, or that the real one lacks, and can choose the wrong order."], "caution": "Some of these results are doubtful; see the notes after them.", "values": {"formation_energy_eV_per_atom": -0.192, "energy_above_hull_meV_per_atom": 35, "cohesive_energy_eV_per_atom": 3.07, "band_gap_eV": 0.0, "states_at_fermi_level_per_eV_per_atom": 0.38, "unenhanced_sommerfeld_coefficient_mJ_per_K2_per_mol_of_atoms": 0.9, "density_g_per_cm3": 7.23, "volume_Å3_per_atom": 13.9, "magnetic_order": "antiferromagnetic", "kind_of_order_is_decided_in_this_method": false, "net_moment_μB_per_formula_unit": 0.0, "dimensions_of_bonding": 3, "is_polar": false, "nearest_neighbours_Å": {"Cu–Zn": 2.53, "Ti–Zn": 2.78}, "neighbours": {"Ti": "8 Zn at 2.78 Å and 4 Ti at 2.83 Å [cuboctahedron]", "Cu": "8 Zn at 2.53 Å and 4 Cu at 2.83 Å [distorted cuboctahedron]", "Zn": "4 Cu at 2.53 Å, 4 Ti at 2.78 Å and 4 Zn at 2.83 Å"}, "shortest_distances_of_other_pairs_Å": {"Ti–Cu": 3.48}, "lowest_mixture_of_other_formulas": [{"formula": "TiZn2", "space_group": "P6_3/mmc", "share_of_atoms": 0.6, "formation_energy_eV_per_atom": -0.29, "structure_is_from": "the Materials Project"}, {"formula": "Cu3Zn", "space_group": "Pm-3m", "share_of_atoms": 0.2, "formation_energy_eV_per_atom": -0.076, "structure_is_by_analogy": true}, {"formula": "TiCu2Zn", "space_group": "Fm-3m", "share_of_atoms": 0.2, "formation_energy_eV_per_atom": -0.19, "structure_is_from": "the Materials Project"}], "energy_above_that_mixture_meV_per_atom": 35}, "structure": {"cell": {"a": 2.829, "c": 6.951}, "sites": [["Ti", "1a", 0, 0, 0], ["Cu", "1b", 0, 0, 0.5], ["Zn", "2h", 0.5, 0.5, 0.2771]], "relaxed_in": "r²SCAN", "before_relaxation": {"source": "a calculated one from the Alexandria database", "space_group": "P4/mmm", "cell": {"a": 2.792, "c": 7.334}, "sites": [["Ti", "1a", 0, 0, 0], ["Cu", "1b", 0, 0, 0.5], ["Zn", "2h", 0.5, 0.5, 0.2703]]}}, "notes_on_the_results": {"notes": ["The magnetic order is undecided, since the lowest states are too close to rank with confidence."]}, "run_times": {"relaxation_and_ground_state": ["The learned potential PET-MAD, first guess at the structure, which DFT may not use (4 atoms): 11 s on 4 vCPUs (AMD EPYC).", "r²SCAN single point, 10 runs: from 6 s (4 atoms, 192 k-points, spin-polarised) to 32 s (16 atoms, 196 k-points, spin-polarised, light settings) on 4 vCPUs (AMD EPYC), summing to 2.6 min.", "r²SCAN single point, 5 runs (spin-polarised): from 16 s to 21 s (both of those: 16 atoms, 256 k-points, light settings) on 16 vCPUs (AMD EPYC), summing to 93 s.", "r²SCAN relaxation (4 atoms, 648 k-points, spin-polarised, 5 steps): 19 s on 4 vCPUs (AMD EPYC).", "r²SCAN relaxation, 2 runs (spin-polarised): 18 s (4 atoms, 3,888 k-points, 6 steps) and 31 s (8 atoms, 1,944 k-points, 5 steps) on 16 vCPUs (AMD EPYC).", "r²SCAN single point, 2 runs (8 atoms, spin-polarised, light settings): 1.7 min (384 k-points) and 1.9 min (400 k-points) on 4 vCPUs (AMD EPYC).", "r²SCAN single point with band energies (8 atoms, 1,944 k-points, bands at 213 k-points, spin-polarised): 31 s on 16 vCPUs (AMD EPYC).", "Together these used 73 vCPU-minutes."]}}